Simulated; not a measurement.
{"formula": "C10H7ClN2O2", "space_group": "P2_1", "property": "spin–orbit splittings at the band edges", "method": {"name": "r²SCAN with spin–orbit coupling", "program": "dft", "known_error": "In our tests on 11 semiconductors with no atom heavier than tellurium, r²SCAN's split-off energies were typically 5% under the measured ones (in Carrier and Wei, arXiv:cond-mat/0403409), while its gaps are usually too narrow, and its spin splittings have had only one test against measurement (Sakano et al., arXiv:1205.3005)."}, "notes": ["The bands, and so the gap, were made self-consistent with spin–orbit coupling, with no atom moved.", "Coordinates of k are in the reciprocal axes of the conventional cell."], "caution": "The crystal's structure or ground state is in some doubt; see the notes after the results.", "values": {"r²SCAN_gap_without_the_coupling_eV": 1.26, "r²SCAN_gap_with_the_coupling_eV": 1.26, "valence_top_at": "Γ", "conduction_bottom_at": "near k = (0.5, 0.46, −0.5)", "valence_spin_splitting_meV": 0, "valence_spin_splitting_coefficient_α_eV_Å": "under 0.05", "conduction_spin_splitting_meV": 0}, "structure": {"cell": {"a": 5.432, "b": 5.298, "c": 15.527, "beta": 97.99}, "sites": [["C", "2a", -0.005, -0.0171, 0.417], ["C", "2a", 0.1407, 0.3505, 0.9274], ["C", "2a", 0.1752, 0.2057, 0.8552], ["C", "2a", 0.275, 0.9422, 0.301], ["C", "2a", 0.323, 0.0897, 0.2214], ["C", "2a", 0.352, 0.2826, 0.8043], ["C", "2a", 0.3905, 0.1418, 0.7241], ["C", "2a", 0.4228, 0.7342, 0.3252], ["C", "2a", 0.4392, 0.633, 0.9023], ["C", "2a", 0.4876, 0.5, 0.829], ["H", "2a", 0.0017, 0.2942, 0.9679], ["H", "2a", 0.0178, 0.2022, 0.3056], ["H", "2a", 0.0715, 0.2891, 0.5833], ["H", "2a", 0.0647, 0.0389, 0.8384], ["H", "2a", 0.1366, 0.0094, 0.4734], ["H", "2a", 0.159, 0.6117, 0.5788], ["H", "2a", 0.4576, 0.3042, 0.079], ["O", "2a", 0.2019, 0.2801, 0.2021], ["O", "2a", 0.2613, 0.9548, 0.7015], ["N", "2a", 0.0908, 0.0441, 0.3369], ["N", "2a", 0.2687, 0.5615, 0.9511], ["Cl", "2a", 0.3977, 0.5626, 0.4189]], "relaxed_in": "r²SCAN+rVV10", "starting_structure": "a measured one from the Crystallography Open Database"}, "ground_state": {"method": "r²SCAN+rVV10", "program": "dft", "energy_above_hull_meV_per_atom": 319, "magnetic_order": "none"}, "notes_on_the_results": {"notes": ["Without the coupling, neither edge is a threefold level that lies clear of the other bands, so no split-off energy is given.", "Spins at the valence edge: the band's two branches lie within 1 meV of each other. Near Γ they have no splitting that is linear in k, or one with a coefficient under 0.05 eV Å.", "Spins at the conduction edge: the band's two branches lie within 1 meV of each other. The edge lies 0.049 Å⁻¹ from the zone-boundary point k = (0.5, 0.5, −0.5), where time reversal makes them meet, and 2.8 meV lower than the band there. That is more than the splitting, so the edge has been moved by something else, and no linear coefficient describes it.", "The remaining notes are on the crystal's structure and ground state.", "The crystal's relaxation moved far from the starting structure.", "Its volume ends 7% smaller than in the measured structure from which it began. The calculation leaves out thermal and zero-point expansion.", "In our tests on crystals of molecules, so narrow a gap in r²SCAN+rVV10 was typically 25 to 40% narrower than HSE06's, which may itself be too narrow."]}, "run_times": {"this_property": ["r²SCAN single point (44 atoms, 24 k-points): 22 s on 4 vCPUs (AMD EPYC).", "r²SCAN single point (44 atoms, 100 k-points): 16 s on 16 vCPUs (AMD EPYC).", "r²SCAN single point with band energies, 3 runs (44 atoms, 24 k-points): from 15 s (bands at 47 k-points) to 19 s (bands at 59 k-points) on 16 vCPUs (AMD EPYC), summing to 50 s.", "r²SCAN+SOC single point with band energies (44 atoms, 24 k-points, with a search for the band edges over many further k-points): 92 s on 16 vCPUs (AMD EPYC).", "Together these used 44 vCPU-minutes."]}}